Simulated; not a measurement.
{"material": "amorphous Sn₀.₆Nb₀.₄O₂.₂ on monolayer WS₂", "family": "amorphous insulators on monolayer channels", "design": {"channel": "WS2", "host": "Sn", "guest": "Nb", "share": 0.4, "nitrogen": 0}, "what": "one periodic stack of amorphous Sn₀.₆Nb₀.₄O₂.₂ and monolayer WS₂, with two interfaces", "formula": "Nb14Sn21W12H8O81S24", "method": "A stack is periodic, with one perfect trigonal prismatic sheet of 12 formula units between the two faces of a film of the insulator. The film was melted and quenched alone by the learned potential PET-MAD, with every mass set to 25 u, and four hydrogens on each face, which extra anions balance (two H₂O in an oxide). Restraints kept it within 21 Å, the anions apart, and each hydrogen on an anion near its face. That potential, with D3's dispersion, laid the sheet on the film and set the stack's height. Then r²SCAN+rVV10 relaxed its atoms for up to about eight steps at Γ, and r²SCAN at one other k-point lined up the sheet and the film's middle by the potentials at their atoms. The insulator's edges are medians over 6 cells of the glass alone, which PET-MAD quenched and r²SCAN relaxed. They are from PBE0 with 1/ε∞ of exact exchange, in one snapshot of PET-MAD's zero-point and 300 K vibrations. The sheet is cut from the 2H crystal, as r²SCAN+rVV10 relaxes that. Its edges are the free sheet's in HSE06, each moved as spin–orbit coupling moves r²SCAN's. The code is our DFT code, but for the crystal, the spin–orbit shifts and the glass's ε∞, which are VASP's.", "check_against_measurements": {"summary": "This method failed its check, against 20 barriers for holes by photoemission on MoS₂ and WS₂ of one or more layers. A change of insulator was 1.31 eV off (root mean square), where 0.5 was allowed and predicting no change gives 1.28. The values were 1.0 eV off, and the worst, one each of TiO₂ and ZnO, 2.5 eV. Three changes of channel on silica were 0.95 eV off, against 0.57. Six conduction edges by internal photoemission were from 0.4 eV too low to 1.4 eV too high. These figures are from before hydrogen was tethered to the anions in the melt. The channel's gap, which the barrier for electrons subtracts, is unchecked, as are the density, the permittivity and the bonds.", "properties": {}}, "caveats": ["The barriers rest on the dipoles of the film's faces, which the potential and the assumed amount of hydrogen set, and the standard errors leave that out. The potential feels no long-range field, and nothing keeps a film unpolarised. So a stack's barriers are for the film's middle, between faces whose own can differ by 2 eV. An insulator that is grown on a sheet may meet it quite differently, and its screening of the sheet's gap isn't included.", "A stack has a gap if r²SCAN gives it over 0.3 eV at its one k-point. The others are averaged in, and the mean is unsound if they are the majority.", "By our own rule, a cell is partly crystallised if its cations' strongest Bragg peak is over half a perfect crystal's. Glassy ones have 0.15 to 0.4 of it, and some lie between.", "The hybrid's gaps of these glasses can miss those of real films by about 2 eV either way. Silica's is 9.9 eV against a measured 8.9 (Afanas'ev and Stesmans, 2000).", "The quick quench leaves defects in some films, such as molecules of water, or silicon with under four anions."], "this_stack": {"electron_barrier_ev": -1.207, "hole_barrier_ev": 3.441, "r2scan_gap_at_one_k_point_ev": 1.118}, "mean_of_all_stacks": {"electron_barrier_ev": -0.591, "hole_barrier_ev": 2.825, "percent_with_a_gap": 87.5}, "partly_crystallised": false, "strongest_bragg_peak_of_the_cations": 0.306, "closest_pair_across_without_hydrogen": {"atoms": "S–O", "angstrom": 2.8}, "hydrogens_on_no_anion": 0, "oxygens_with_two_or_more_hydrogens": 2, "quench_ps": 15.6, "structure_from_learned_potential": {"lattice_angstrom": [[10.97, 0.0, 0.0], [-5.485, 9.5, 0.0], [0.0, 0.0, 25.205]], "sites_fractional": [["W", 0.1724, 0.6624, 0.0497], ["S", 0.8392, 0.3278, 0.9884], ["S", 0.8399, 0.3292, 0.1125], ["W", 0.3391, 0.9949, 0.05], ["S", 0.0052, 0.6609, 0.9877], ["S", 0.006, 0.6624, 0.1119], ["W", 0.1722, 0.1614, 0.0504], ["S", 0.8391, 0.8295, 0.9879], ["S", 0.8404, 0.8279, 0.1113], ["W", 0.3389, 0.4954, 0.0494], ["S", 0.0043, 0.1606, 0.9893], ["S", 0.0062, 0.1622, 0.1127], ["W", 0.5054, 0.8283, 0.0496], ["S", 0.1714, 0.4943, 0.988], ["S", 0.1733, 0.4961, 0.1116], ["W", 0.5069, 0.3285, 0.0506], ["S", 0.173, 0.9966, 0.9878], ["S", 0.1721, 0.995, 0.112], ["W", 0.6725, 0.6619, 0.0498], ["S", 0.3404, 0.328, 0.9889], ["S", 0.3393, 0.33, 0.112], ["W", 0.8392, 0.9949, 0.0508], ["S", 0.5058, 0.662, 0.9874], ["S", 0.5044, 0.6612, 0.1107], ["W", 0.6724, 0.1621, 0.0507], ["S", 0.3396, 0.8288, 0.9876], ["S", 0.3394, 0.8282, 0.1118], ["W", 0.839, 0.495, 0.0503], ["S", 0.5066, 0.1621, 0.9883], ["S", 0.5051, 0.1614, 0.1125], ["W", 0.0066, 0.8284, 0.0495], ["S", 0.6724, 0.4949, 0.9882], ["S", 0.6729, 0.4973, 0.1123], ["W", 0.0055, 0.3281, 0.0503], ["S", 0.6737, 0.9964, 0.9887], ["S", 0.6715, 0.9938, 0.1124], ["Nb", 0.2068, 0.9687, 0.6893], ["Nb", 0.9062, 0.6344, 0.6349], ["O", 0.6582, 0.6514, 0.5019], ["O", 0.4506, 0.3474, 0.4792], ["O", 0.8874, 0.6678, 0.4509], ["O", 0.9747, 0.5857, 0.3683], ["O", 0.6529, 0.7549, 0.7072], ["O", 0.9533, 0.5992, 0.8037], ["O", 0.1142, 0.2737, 0.291], ["Sn", 0.6047, 0.5665, 0.6681], ["O", 0.7486, 0.6455, 0.6046], ["O", 0.9315, 0.2618, 0.8314], ["O", 0.1775, 0.5327, 0.8126], ["Sn", 0.7211, 0.1973, 0.4936], ["O", 0.0858, 0.0566, 0.3786], ["Sn", 0.0867, 0.4078, 0.3367], ["O", 0.7945, 0.3561, 0.4379], ["O", 0.6302, 0.4254, 0.8284], ["O", 0.8612, 0.7154, 0.3322], ["O", 0.4024, 0.1706, 0.3638], ["Sn", 0.7676, 0.033, 0.6107], ["O", 0.146, 0.7136, 0.4692], ["Sn", 0.1508, 0.6852, 0.5483], ["O", 0.2718, 0.5708, 0.3204], ["O", 0.9405, 0.2002, 0.3717], ["O", 0.3185, 0.9279, 0.6463], ["O", 0.3663, 0.4099, 0.8298], ["O", 0.2203, 0.8771, 0.7534], ["O", 0.0289, 0.9676, 0.7387], ["O", 0.6842, 0.3432, 0.5363], ["Sn", 0.9631, 0.384, 0.6602], ["O", 0.0395, 0.5742, 0.6123], ["O", 0.5612, 0.4317, 0.7324], ["O", 0.7829, 0.7137, 0.796], ["Nb", 0.5138, 0.3273, 0.5527], ["O", 0.6922, 0.393, 0.3463], ["O", 0.8718, 0.9981, 0.6712], ["O", 0.162, 0.8586, 0.3904], ["O", 0.379, 0.4179, 0.3913], ["O", 0.837, 0.6293, 0.2422], ["O", 0.5558, 0.8522, 0.8777], ["O", 0.9297, 0.9173, 0.4664], ["O", 0.411, 0.1437, 0.566], ["O", 0.0444, 0.8114, 0.6602], ["O", 0.0371, 0.5458, 0.7152], ["O", 0.1511, 0.284, 0.8968], ["Nb", 0.9234, 0.0861, 0.4333], ["O", 0.1337, 0.2334, 0.4515], ["O", 0.8029, 0.4285, 0.651], ["O", 0.3123, 0.6934, 0.7258], ["O", 0.5385, 0.1275, 0.4545], ["O", 0.2855, 0.6259, 0.5813], ["O", 0.7003, 0.3508, 0.2433], ["O", 0.724, 0.0194, 0.443], ["Nb", 0.2937, 0.4744, 0.6047], ["Sn", 0.9665, 0.8327, 0.3958], ["O", 0.3184, 0.817, 0.8278], ["Sn", 0.2928, 0.2085, 0.4166], ["O", 0.3265, 0.8744, 0.5325], ["Sn", 0.4256, 0.007, 0.7899], ["Sn", 0.0611, 0.1677, 0.699], ["Nb", 0.8367, 0.7747, 0.5259], ["O", 0.4221, 0.8711, 0.4079], ["O", 0.1557, 0.334, 0.5557], ["O", 0.7344, 0.3274, 0.7505], ["O", 0.584, 0.5494, 0.293], ["Sn", 0.9799, 0.0835, 0.3155], ["O", 0.8948, 0.9459, 0.26], ["Sn", 0.4671, 0.9955, 0.5895], ["O", 0.5842, 0.7921, 0.3106], ["O", 0.1879, 0.2565, 0.7615], ["Sn", 0.1345, 0.3342, 0.8234], ["Sn", 0.7354, 0.7491, 0.2745], ["Nb", 0.959, 0.5378, 0.4394], ["O", 0.0205, 0.4832, 0.5105], ["Nb", 0.4411, 0.3183, 0.7971], ["Sn", 0.5902, 0.2022, 0.3807], ["O", 0.8972, 0.2355, 0.6042], ["O", 0.6136, 0.1351, 0.6407], ["O", 0.9464, 0.4325, 0.2919], ["O", 0.7972, 0.9843, 0.7826], ["O", 0.9756, 0.7279, 0.5573], ["O", 0.8223, 0.9097, 0.5626], ["O", 0.5541, 0.9729, 0.7375], ["O", 0.6101, 0.0987, 0.8296], ["Sn", 0.4971, 0.7989, 0.6951], ["Nb", 0.7769, 0.5357, 0.7798], ["O", 0.0805, 0.4526, 0.4148], ["Sn", 0.6106, 0.9035, 0.3783], ["O", 0.4362, 0.4612, 0.5682], ["O", 0.8063, 0.631, 0.7043], ["O", 0.5457, 0.692, 0.4042], ["Nb", 0.8337, 0.8645, 0.747], ["Nb", 0.1223, 0.3858, 0.4898], ["O", 0.1481, 0.3691, 0.6596], ["O", 0.8278, 0.9312, 0.373], ["Nb", 0.8422, 0.5216, 0.308], ["O", 0.3068, 0.533, 0.482], ["O", 0.6472, 0.046, 0.5474], ["Sn", 0.4504, 0.5798, 0.3346], ["O", 0.2622, 0.0513, 0.465], ["O", 0.6592, 0.7455, 0.2027], ["O", 0.9183, 0.2364, 0.7191], ["O", 0.4328, 0.5829, 0.6611], ["O", 0.4193, 0.1461, 0.7295], ["Nb", 0.1591, 0.6558, 0.769], ["O", 0.1981, 0.1239, 0.6619], ["O", 0.5581, 0.875, 0.6225], ["O", 0.5417, 0.3716, 0.6327], ["Sn", 0.6018, 0.2725, 0.6867], ["Sn", 0.481, 0.54, 0.4587], ["O", 0.9159, 0.2121, 0.4882], ["Nb", 0.2936, 0.903, 0.4447], ["Sn", 0.7752, 0.168, 0.7817], ["O", 0.6445, 0.0835, 0.3415], ["O", 0.3759, 0.1458, 0.8292], ["H", 0.7047, 0.2674, 0.2525], ["H", 0.795, 0.5779, 0.2099], ["H", 0.6811, 0.8402, 0.195], ["H", 0.6054, 0.33, 0.2514], ["H", 0.3815, 0.7961, 0.8485], ["H", 0.5941, 0.9484, 0.8635], ["H", 0.6135, 0.8178, 0.8627], ["H", 0.2486, 0.3109, 0.9014]]}, "structure_after_r2scan": {"lattice_angstrom": [[10.97, 0.0, 0.0], [-5.485, 9.5, 0.0], [0.0, 0.0, 25.205]], "sites_fractional": [["W", 0.1613, 0.6214, 0.0452], ["S", 0.8275, 0.2875, 0.9831], ["S", 0.8282, 0.2887, 0.1079], ["W", 0.328, 0.9548, 0.0453], ["S", 0.9945, 0.6209, 0.9828], ["S", 0.9949, 0.6216, 0.1075], ["W", 0.1603, 0.1206, 0.0455], ["S", 0.8277, 0.7887, 0.983], ["S", 0.8288, 0.7862, 0.1073], ["W", 0.3275, 0.4549, 0.0447], ["S", 0.9918, 0.119, 0.984], ["S", 0.9947, 0.1214, 0.1083], ["W", 0.4941, 0.7874, 0.0453], ["S", 0.1599, 0.4543, 0.9829], ["S", 0.1616, 0.4548, 0.1074], ["W", 0.4953, 0.288, 0.0456], ["S", 0.1617, 0.9552, 0.9828], ["S", 0.1608, 0.9541, 0.1075], ["W", 0.6607, 0.6214, 0.0451], ["S", 0.3289, 0.2872, 0.9837], ["S", 0.3275, 0.2884, 0.1073], ["W", 0.8277, 0.954, 0.0463], ["S", 0.4945, 0.622, 0.9824], ["S", 0.4931, 0.6198, 0.107], ["W", 0.6613, 0.1218, 0.0458], ["S", 0.3282, 0.7883, 0.9829], ["S", 0.3277, 0.7878, 0.1075], ["W", 0.828, 0.4547, 0.0453], ["S", 0.4953, 0.1216, 0.9831], ["S", 0.4942, 0.1213, 0.108], ["W", 0.995, 0.788, 0.0449], ["S", 0.6613, 0.4544, 0.9831], ["S", 0.6617, 0.4558, 0.1077], ["W", 0.9941, 0.2874, 0.0455], ["S", 0.6621, 0.9552, 0.984], ["S", 0.6601, 0.9541, 0.1079], ["Nb", 0.213, 0.9861, 0.6909], ["Nb", 0.9162, 0.647, 0.6396], ["O", 0.6631, 0.6645, 0.5055], ["O", 0.4571, 0.3592, 0.4813], ["O", 0.8889, 0.6786, 0.4533], ["O", 0.977, 0.5965, 0.3697], ["O", 0.6567, 0.7681, 0.7098], ["O", 0.9597, 0.6125, 0.8064], ["O", 0.1187, 0.2868, 0.2946], ["Sn", 0.6118, 0.5801, 0.6702], ["O", 0.7574, 0.6595, 0.6081], ["O", 0.9433, 0.2908, 0.8354], ["O", 0.1803, 0.5411, 0.8068], ["Sn", 0.7246, 0.2074, 0.4954], ["O", 0.089, 0.0698, 0.3822], ["Sn", 0.0897, 0.422, 0.3385], ["O", 0.7972, 0.3664, 0.4393], ["O", 0.6357, 0.4416, 0.8298], ["O", 0.8605, 0.7241, 0.3357], ["O", 0.4065, 0.1785, 0.3683], ["Sn", 0.7662, 0.0456, 0.6145], ["O", 0.1497, 0.7248, 0.4704], ["Sn", 0.1533, 0.6977, 0.5492], ["O", 0.2778, 0.5816, 0.3236], ["O", 0.9432, 0.211, 0.3749], ["O", 0.3173, 0.9395, 0.6461], ["O", 0.3714, 0.4264, 0.8305], ["O", 0.2199, 0.8909, 0.7546], ["O", 0.0324, 0.9847, 0.7402], ["O", 0.6886, 0.3529, 0.5383], ["Sn", 0.9679, 0.3986, 0.6623], ["O", 0.0441, 0.5856, 0.6127], ["O", 0.5619, 0.4443, 0.7339], ["O", 0.791, 0.7314, 0.7961], ["Nb", 0.5192, 0.3392, 0.555], ["O", 0.6962, 0.4043, 0.3477], ["O", 0.8724, 0.0136, 0.6749], ["O", 0.1616, 0.87, 0.3925], ["O", 0.3842, 0.4294, 0.3941], ["O", 0.8464, 0.6512, 0.2444], ["O", 0.5498, 0.8489, 0.869], ["O", 0.9336, 0.9292, 0.4704], ["O", 0.4164, 0.1555, 0.5681], ["O", 0.047, 0.8259, 0.6632], ["O", 0.0259, 0.5694, 0.7128], ["O", 0.1381, 0.2472, 0.8905], ["Nb", 0.9298, 0.0984, 0.4367], ["O", 0.1385, 0.2463, 0.4546], ["O", 0.8039, 0.4344, 0.6506], ["O", 0.2983, 0.6991, 0.7186], ["O", 0.542, 0.1364, 0.4567], ["O", 0.2912, 0.6417, 0.5824], ["O", 0.7079, 0.3776, 0.2419], ["O", 0.7292, 0.0316, 0.4464], ["Nb", 0.2981, 0.4889, 0.6054], ["Sn", 0.9662, 0.8435, 0.3986], ["O", 0.3188, 0.8227, 0.8254], ["Sn", 0.2984, 0.2213, 0.42], ["O", 0.3293, 0.8855, 0.5335], ["Sn", 0.4288, 0.018, 0.7903], ["Sn", 0.0657, 0.1841, 0.7004], ["Nb", 0.8404, 0.7881, 0.5308], ["O", 0.4241, 0.8803, 0.4095], ["O", 0.1588, 0.3489, 0.5575], ["O", 0.7383, 0.3417, 0.7522], ["O", 0.5889, 0.5617, 0.2951], ["Sn", 0.9837, 0.0972, 0.3189], ["O", 0.8986, 0.9587, 0.2644], ["Sn", 0.4688, 0.0049, 0.5911], ["O", 0.5891, 0.8044, 0.3142], ["O", 0.1939, 0.2718, 0.7617], ["Sn", 0.1431, 0.3458, 0.8254], ["Sn", 0.7379, 0.7618, 0.2749], ["Nb", 0.9611, 0.5507, 0.4403], ["O", 0.0226, 0.4959, 0.5122], ["Nb", 0.4472, 0.3346, 0.798], ["Sn", 0.5974, 0.2155, 0.3834], ["O", 0.9025, 0.2459, 0.6076], ["O", 0.6167, 0.1425, 0.6432], ["O", 0.9499, 0.4467, 0.2937], ["O", 0.8038, 0.0081, 0.7854], ["O", 0.9823, 0.7423, 0.5603], ["O", 0.8246, 0.9228, 0.567], ["O", 0.5439, 0.9703, 0.7386], ["O", 0.6146, 0.1131, 0.829], ["Sn", 0.4931, 0.8011, 0.6965], ["Nb", 0.784, 0.5531, 0.7823], ["O", 0.085, 0.4652, 0.4168], ["Sn", 0.6143, 0.9144, 0.3819], ["O", 0.4393, 0.4731, 0.5689], ["O", 0.806, 0.6344, 0.7061], ["O", 0.5512, 0.7027, 0.4076], ["Nb", 0.8376, 0.8873, 0.7497], ["Nb", 0.1263, 0.4004, 0.4911], ["O", 0.1536, 0.3863, 0.6611], ["O", 0.8317, 0.9415, 0.3775], ["Nb", 0.8433, 0.5343, 0.3087], ["O", 0.3119, 0.5462, 0.4841], ["O", 0.6498, 0.057, 0.5496], ["Sn", 0.4568, 0.592, 0.3375], ["O", 0.2647, 0.0626, 0.4678], ["O", 0.6576, 0.7541, 0.2046], ["O", 0.9264, 0.2563, 0.7223], ["O", 0.4383, 0.5924, 0.663], ["O", 0.4235, 0.1569, 0.7284], ["Nb", 0.1601, 0.6702, 0.7686], ["O", 0.1991, 0.1372, 0.6623], ["O", 0.5579, 0.8837, 0.6246], ["O", 0.5461, 0.3851, 0.6344], ["Sn", 0.6091, 0.2858, 0.6877], ["Sn", 0.4861, 0.5518, 0.462], ["O", 0.9203, 0.2247, 0.4908], ["Nb", 0.2969, 0.9157, 0.4459], ["Sn", 0.7883, 0.1947, 0.7865], ["O", 0.6501, 0.0944, 0.3451], ["O", 0.3802, 0.1589, 0.828], ["H", 0.708, 0.2896, 0.2429], ["H", 0.8142, 0.6071, 0.2101], ["H", 0.6818, 0.8468, 0.1926], ["H", 0.611, 0.3561, 0.244], ["H", 0.3808, 0.7991, 0.846], ["H", 0.5982, 0.9477, 0.8578], ["H", 0.6137, 0.814, 0.8624], ["H", 0.2316, 0.265, 0.8987]]}, "definitions": "The barrier for holes is the channel's valence edge less the insulator's, and that for electrons is the insulator's conduction edge less the channel's. By our own rule, the glass's valence edge passes over one filled level for every 20 anions, which in oxides usually puts it 0.2 to 0.7 eV under the highest, and with nitrogen can put it further. Its conduction edge passes over up to as many empty levels that are spread over fewer than ten atoms.", "run_times": ["r²SCAN and HSE06 on the channel in our DFT code, 2 runs (3 to 12 atoms): 22 to 28 s each on 16 vCPUs (AMD EPYC, Intel Xeon).", "melt, quench and vibrations of the glass with PET-MAD, 6 runs (112 atoms): 1,135 to 2,497 s each on 4 vCPUs (AMD EPYC, Intel Xeon).", "r²SCAN relaxation of the glass in our DFT code, 6 runs (112 atoms): 429 to 969 s each on 16 vCPUs (AMD EPYC, Intel Xeon).", "levels of the glass in our DFT code, once with HSE06 and twice with dielectric-dependent PBE0, 6 runs (112 atoms): 413 to 642 s each on 16 vCPUs (AMD EPYC).", "melt and quench of the film with PET-MAD, 16 runs (124 atoms): 778 to 4,489 s each on 4 vCPUs (AMD EPYC, Intel Xeon).", "relaxation of the sheet on the film with PET-MAD and D3, 16 runs (160 atoms): 489 to 1,109 s each on 4 vCPUs (AMD EPYC).", "r²SCAN+rVV10 relaxation of the stack in our DFT code, 16 runs (160 atoms): 60 to 154 s each on 16 vCPUs (AMD EPYC, Intel Xeon)."]}